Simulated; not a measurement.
{"formula": "Ni2Mo3O8", "space_group": "P6_3mc", "property": "the band gap in LAK, TASK, mTASK or HLE17, semilocal stand-ins for a hybrid", "method": {"name": "a meta-GGA made for gaps, starting from the crystal as relaxed in r²SCAN+U (U = 2.4 eV on Ni and 2.7 eV on Mo)", "program": "VASP 6.6.1", "settings": {"functional": "mTASK"}, "run_in": "mTASK", "in_general": "Each meta-GGA is self-consistent on the ground state's structure and magnetic order, without spin–orbit coupling. Against measured gaps, our mean signed errors for s–p semiconductors and for insulators over 4.5 eV were: TASK +0.1 and −0.5 eV, mTASK +0.4 and +0.5, LAK −0.2 and −2.4, HLE17 −0.3 and −1.7, and r²SCAN −0.6 and −2.5. All were low for oxides with empty d shells, and TASK averaged −0.7 in oxides and fluorides. VASP gives the levels, and our own scripts find the band edges. Any check in GPAW calls Libxc through a wrapper of our own for LAK and HLE17, and makes some of its PAW files afresh."}, "structure": {"cell": {"a": 5.745, "c": 9.937}, "sites": [["Ni", "2b", "1/3", "2/3", 0], ["Ni", "2b", "1/3", "2/3", 0.438], ["Mo", "6c", 0.1455, 0.8545, 0.7007], ["O", "2a", 0, 0, 0.0584], ["O", "2b", "1/3", "2/3", 0.8027], ["O", "6c", 0.1691, 0.8309, 0.3165], ["O", "6c", 0.4886, 0.5114, 0.5843]], "relaxed_in": "r²SCAN+U (U = 2.4 eV on Ni and 2.7 eV on Mo)", "starting_structure": "a calculated one from the Materials Cloud three-dimensional crystals database, as copied in the data set Massive Atomic Diversity"}, "values": {"band_gap_in_mTASK_in_eV": 1.73, "excess_of_the_least_direct_gap_over_the_band_gap_in_mTASK_in_eV": 0.05}, "notes_on_the_results": {"notes": ["Band gap in mTASK, by VASP, on the structure and in the magnetic order that r²SCAN+U gave: 1.73 eV, indirect, from M to H. Both edges belong to the minority spin. The least direct gap within one spin is 1.78 eV, at M. It has no U, but was started by a run in r²SCAN with one, in the ground state's filling of the d orbitals, and kept that filling.", "Band gap in r²SCAN+U itself, by our DFT code in the ground state: 2.25 eV, indirect, from M to K.", "Moments within atomic spheres in mTASK: Ni 1.71 μB (r²SCAN+U has 1.69)."]}, "run_times": {"this_calculation": ["VASP, mTASK ground state and band-edge search, including its r²SCAN+U start (26 atoms, 48 k-points, spin-polarised): 43 min on 16 vCPUs (AMD EPYC)."]}}